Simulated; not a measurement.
{"formula": "Ba3Nb2VO9", "space_group": "P-3m1", "property": "relaxed structure and formation energy", "method": {"name": "r²SCAN+U (U = 1 eV on V)", "program": "dft", "known_error": "On oxides and halides with a U in our tests, it missed measured formation enthalpies by 0.03 eV per atom and volumes by 1% on average. Its competing phases and elements may have used any of our builds. Put on one zero, their energies agreed within 0.13 meV per atom in nine of ten, but about one magnetic run in fifty ended in another state."}, "notes": ["A learned potential took the relaxation's first steps, and DFT finished it. No distortion of lower symmetry was looked for, except any that an order of spins or orbitals brings, so the crystal may be unstable against one.", "The hull is built from a list of measured and predicted phases of these elements, in the same method. Most of those were relaxed by a learned potential and then loosely by DFT, which in a few left the potential's cell as it was.", "The energies of the metals with a U, and of O₂, F₂ and Cl₂, each have a shift that is fitted to measured formation enthalpies.", "A label such as Ba1 counts that element's sites, in the structure's order.", "The formation energy is relative to bcc Ba, bcc Nb, V's fitted energy and O₂'s fitted energy.", "Our list of phases has no other structure of this formula, so none was compared.", "Its gap is called direct or indirect in the zone of the magnetic cell, which is twice as large as the crystal's primitive cell and folds its bands.", "In our tests on oxides, the gap in r²SCAN with a U missed measured ones by 0.5 eV on average, and was about as often too wide as too narrow.", "r²SCAN+U can choose the wrong magnetic order, or give one to a crystal that really has none."], "caution": "Some of these results are doubtful; see the notes after them.", "values": {"formation_energy_eV_per_atom": -3.213, "energy_above_hull_meV_per_atom": 0, "band_gap_eV": 0.83, "gap_is_direct": false, "least_direct_gap_eV": 1.05, "density_g_per_cm3": 6.42, "volume_Å3_per_atom": 13.66, "magnetic_order": "antiferromagnetic", "kind_of_order_is_decided_in_this_method": true, "net_moment_μB_per_formula_unit": 0.0, "dimensions_of_bonding": 3, "is_polar": false, "nearest_neighbours_Å": {"Nb–O": 1.94, "V–O": 2.11, "Ba–O": 2.88}, "neighbours": {"Ba1": "12 O (6 at 2.88 and 6 at 2.89 Å) [BaO₁₂ cuboctahedron]", "Ba2": "12 O (6 at 2.89 and 6 at 2.90 Å) [BaO₁₂ cuboctahedron]", "Nb": "6 O (3 at 1.94 and 3 at 2.09 Å) [NbO₆ octahedron]", "V": "6 O at 2.11 Å [VO₆ octahedron]", "O1": "2 Nb at 2.09 Å (180° apart) and 4 Ba (2 at 2.89 and 2 at 2.90 Å)", "O2": "1 Nb at 1.94 Å, 1 V at 2.11 Å (Nb–O–V 177°) and 4 Ba (1 at 2.88, 2 at 2.89 and 1 at 2.90 Å)"}, "shortest_distances_of_other_pairs_Å": {"Ba–Nb": 3.46, "Ba–V": 3.54}, "lowest_mixture_of_other_formulas": [{"formula": "Ba4Nb3VO12", "space_group": "Im-3m", "share_of_atoms": 0.667, "formation_energy_eV_per_atom": -3.195, "structure_is_from": "Alexandria"}, {"formula": "Ba2NbVO6", "space_group": "I4/mmm", "share_of_atoms": 0.333, "formation_energy_eV_per_atom": -3.158, "structure_is_from": "the Materials Project"}], "energy_above_that_mixture_meV_per_atom": -30}, "structure": {"cell": {"a": 5.777, "c": 7.09}, "sites": [["Ba", "1a", 0, 0, 0], ["Ba", "2d", "1/3", "2/3", 0.3345], ["Nb", "2d", "1/3", "2/3", 0.8228], ["V", "1b", 0, 0, 0.5], ["O", "3e", 0.5, 0, 0], ["O", "6i", 0.171, 0.829, 0.6732]], "relaxed_in": "r²SCAN+U (U = 1 eV on V)", "before_relaxation": {"source": "a calculated one from the Alexandria database", "space_group": "P-3m1", "cell": {"a": 5.867, "c": 7.203}, "sites": [["Ba", "1a", 0, 0, 0], ["Ba", "2d", "1/3", "2/3", 0.3333], ["Nb", "2d", "1/3", "2/3", 0.8229], ["V", "1b", 0, 0, 0.5], ["O", "3e", 0.5, 0, 0], ["O", "6i", 0.1713, 0.8287, 0.6741]]}}, "notes_on_the_results": {"notes": ["Through its 12 O, Ba1 shares faces with 6 Ba, 6 Nb and 2 V, and corners with 12 Ba. Through its 12 O, Ba2 shares faces with 6 Ba, 5 Nb and 3 V, and corners with 12 Ba. Through its 6 O, Nb shares faces with 8 Ba, and corners with 3 Nb (Nb–O–Nb 180°) and 3 V. Through its 6 O, V shares faces with 8 Ba, and corners with 6 Nb.", "The relaxed crystal is itself among the listed phases, one from Alexandria.", "A non-collinear magnetic order, of which none was calculated, is likely to be lower.", "Occupations of the d shells' natural orbitals, out of 1 for each spin, with U = 1 eV on V: V, majority 0.92, 0.90, 0.89, 0.17 × 2 and minority 0.15 × 2, 0.06 × 2, 0.05."]}, "run_times": {"relaxation_and_ground_state": ["The learned potential PET-OMat, first guess at the structure, which DFT may not use (15 atoms): 10 s on 4 vCPUs (AMD EPYC).", "r²SCAN+U single point, 4 runs: from 11 s (15 atoms, 72 k-points, light settings) to 19 s (30 atoms, 36 k-points, spin-polarised, light settings) on 4 vCPUs (AMD EPYC), summing to 62 s.", "r²SCAN+U single point, 5 runs (spin-polarised): from 10 s (15 atoms, 243 k-points) to 23 s (30 atoms, 96 k-points) on 16 vCPUs (AMD EPYC), summing to 75 s.", "r²SCAN+U relaxation, 4 runs: from 12 s (15 atoms, 100 k-points, spin-polarised, 6 steps) to 32 s (30 atoms, 48 k-points, spin-polarised, 5 steps) on 16 vCPUs (AMD EPYC), summing to 68 s.", "r²SCAN+U single point with band energies, 3 runs (30 atoms, 96 k-points, spin-polarised): from 32 s (bands at 10 k-points) to 73 s (bands at 118 k-points) on 16 vCPUs (AMD EPYC), summing to 2.4 min.", "Together these used 81 vCPU-minutes."]}}